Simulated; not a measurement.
{"formula": "NbMo2Se4S2", "space_group": "R3m", "property": "plasma frequency and Fermi velocity", "method": {"name": "r²SCAN+rVV10", "program": "The DFT code and BoltzTraP2 26.3.1", "known_error": "In our tests on 28 metals, its plasma frequencies missed the measured ones by 13% in the median and were mostly too high, most of all in the magnets Fe and FeSn, at 1.7 and 2.6 times the measured."}, "notes": ["BoltzTraP2 interpolated the bands from 3554 irreducible k-points. The sums over the Fermi surface are at 300 K, without spin–orbit coupling. The plasma frequency is Drude's, unscreened. All electrons are taken to have one mean free path λ, which isn't calculated. Correlations that make electrons heavier are left out.", "These are the figures of the magnetic order that is given, and can change much with that order."], "caution": "The crystal's structure or ground state is in some doubt; see the notes after the results.", "values": {"plasma_frequency_eV": 1.23, "rms_fermi_velocity_1e5_m_per_s": 1.95, "resistivity_times_mean_free_path_1e-16_ohm_m2": 77.2, "lowest_plasma_frequency_eV": 0.34, "highest_plasma_frequency_eV": 1.49, "resistivity_times_mean_free_path_along_best_axis_1e-16_ohm_m2": 52.8, "resistivity_times_mean_free_path_along_worst_axis_1e-16_ohm_m2": null}, "structure": {"cell": {"a": 3.321, "c": 57.361}, "sites": [["Nb", "3a", 0, 0, 0], ["Mo", "3a", 0, 0, 0.223], ["Mo", "3a", 0, 0, 0.7766], ["Se", "3a", 0, 0, 0.0812], ["Se", "3a", 0, 0, 0.1387], ["Se", "3a", 0, 0, 0.8609], ["Se", "3a", 0, 0, 0.9185], ["S", "3a", 0, 0, 0.306], ["S", "3a", 0, 0, 0.3606]], "relaxed_in": "r²SCAN+rVV10", "starting_structure": "a calculated one from the Alexandria database"}, "ground_state": {"method": "r²SCAN+rVV10", "program": "dft", "energy_above_hull_meV_per_atom": 6, "magnetic_order": "antiferromagnetic", "kind_of_order_is_decided_in_this_method": false}, "notes_on_the_results": {"notes": ["The plasma frequency is 1.49 eV in the ab plane and 0.34 along c, with a root mean square of 1.23. On their own k-mesh, these sums have 0.31 states per eV and atom at the Fermi level.", "The resistivity times λ is 52.8 × 10⁻¹⁶ Ω m² in the ab plane and 1000 along c, with a harmonic mean of 77.2. A product of over 999 isn't given as a value, since it is only rough, and the k-mesh's noise can make it far too low.", "The remaining notes are on the crystal's structure and ground state.", "The crystal's relaxation began in space group P3m1 with 9 atoms in the primitive cell, and didn't keep that symmetry.", "The magnetic order is undecided, since the lowest states are too close to rank with confidence. DFT often gives a metal weak moments that the real one lacks, so this one's may not be real."]}, "run_times": {"this_property": ["r²SCAN+rVV10 single point with band energies, 17 runs (18 atoms, 288 k-points, spin-polarised): from 72 s (bands at 57 k-points) to 5.2 min (bands at 508 k-points) on 16 vCPUs (AMD EPYC), summing to 58 min.", "BoltzTraP2, band interpolation and Boltzmann transport, 4 runs (18 atoms, 12 bands): from 3 s (57 irreducible k-points) to 9 s (1,202 irreducible k-points) on 4 vCPUs, summing to 19 s.", "BoltzTraP2, band interpolation and Boltzmann transport (18 atoms, 12 bands, 3,554 irreducible k-points): 30 s on 32 vCPUs (Intel Xeon).", "Together these used 16 vCPU-hours."]}}